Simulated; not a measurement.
{"formula": "Cr2N", "space_group": "P-31m", "property": "band gap", "method": {"name": "HSE06, without phonons or spin–orbit coupling", "program": "dft", "known_error": "In our tests HSE06 left no gap in two magnets that are measured to have one of about 1 eV or more."}, "notes": ["The calculation keeps the crystal's symmetry, so it could miss a gap that needs orbitals or charges to order, or atoms to pair.", "The remaining notes are on the crystal's structure and ground state.", "A real form can lie above another if it is made at high pressure or temperature. DFT can also misrank two forms, as r²SCAN puts rutile above anatase, and hcp Co above bcc.", "r²SCAN can give a metal moments that are too large, or that the real one lacks, and can choose the wrong order.", "r²SCAN puts the magnetic metals Cr, Fe and Co too low in energy beside many of their compounds, so this crystal's energy above the hull may be too high."], "caution": "The crystal's structure or ground state is in some doubt; see the notes after the results.", "values": {"band_gap_eV": 0.0}, "measured": ["Measured: band gap 0 eV (metallic, no gap)."], "structure": {"cell": {"a": 4.852, "c": 4.534}, "sites": [["Cr", "6k", 0.3352, 0, 0.2455], ["N", "1a", 0, 0, 0], ["N", "2d", "1/3", "2/3", 0.5]], "relaxed_in": "r²SCAN", "starting_structure": "a measured one from the Crystallography Open Database"}, "ground_state": {"method": "r²SCAN", "program": "dft", "energy_above_hull_meV_per_atom": 138, "band_gap_eV": 0.0, "magnetic_order": "antiferromagnetic"}, "notes_on_the_results": {"notes": ["The remaining notes are on the crystal's structure and ground state.", "Another structure of this formula, one built by analogy with a form of Mn₂N, in space group Pbcn, lies 11 meV per atom below the crystal.", "In its magnetic order, a distortion strains the crystal by up to 1.1% and shifts atoms by up to 0.08 Å, which is averaged out in the structure that is given."]}, "run_times": {"this_property": ["HSE06 single point with band energies (18 atoms, 84 k-points, bands at 7 k-points, spin-polarised): 6.6 min on 16 vCPUs (AMD EPYC).", "PBEsol+U single point, 6 runs (18 atoms, 18 k-points, spin-polarised): 10 to 15 s each on 4 vCPUs (AMD EPYC), summing to 71 s.", "PBEsol+U search for the lowest filling of the orbitals (18 atoms, 18 k-points, spin-polarised, light settings): 7 s on 4 vCPUs (AMD EPYC).", "HSE06 single point (18 atoms, 84 k-points, spin-polarised): 14 min on 16 vCPUs (AMD EPYC).", "Together these used 5.6 vCPU-hours."]}}